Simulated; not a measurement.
{"formula": "RbKHgBr4", "space_group": "P2_1/m", "property": "Bader charges", "method": {"name": "r²SCAN+rVV10, with Bader's analysis of the density", "program": "our DFT code", "known_error": "In our tests on over 100 crystals, our DFT code's and VASP's mean charges of an element differed by 0.01 e in the median, and by about 0.3 e at most, in perchlorates, where our DFT code's match a calculation with all the electrons."}, "notes": ["A Bader charge is not an oxidation state: in a salt it's usually smaller, and in an alloy it also counts how the atoms share the space.", "Our own script averages the atoms' charges, and gives any maximum of the density on a bond between two like atoms of a non-metal or metalloid to those atoms.", "The values leave out spin–orbit coupling.", "The remaining notes are on the crystal's structure and ground state.", "The gap of a halide in r²SCAN+rVV10 is typically 25 to 35% too narrow, by our tests."], "values": {"mean_charges_e": {"Rb": 0.86, "K": 0.85, "Hg": 0.65, "Br": -0.59}, "mean_basin_volumes_Å3": {"Rb": 29.3, "K": 22.2, "Hg": 25.3, "Br": 42.4}}, "structure": {"cell": {"a": 7.517, "b": 7.48, "c": 9.217, "beta": 107.66}, "sites": [["Rb", "2e", 0.2387, 0.25, 0.0563], ["K", "2e", 0.2298, 0.25, 0.5598], ["Hg", "2e", 0.7663, 0.25, 0.6844], ["Br", "2e", 0.5646, 0.25, 0.3992], ["Br", "2e", 0.5846, 0.25, 0.8853], ["Br", "4f", 0.0147, 0.5133, 0.7435]], "relaxed_in": "r²SCAN+rVV10", "starting_structure": "a calculated one from the Alexandria database"}, "ground_state": {"method": "r²SCAN+rVV10", "program": "our DFT code", "energy_above_hull_meV_per_atom": 23, "magnetic_order": "none"}, "run_times": {"this_property": ["Our DFT code, r²SCAN+rVV10 single point with Bader charges (14 atoms, 90 k-points): 12 s on 16 vCPUs (AMD EPYC)."]}}